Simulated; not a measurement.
{"formula": "YAcW2N6", "space_group": "C2/c", "property": "Bader charges", "method": {"name": "r²SCAN, with Bader's analysis of the density", "program": "our DFT code", "known_error": "In our tests on over 100 crystals, our DFT code's and VASP's mean charges of an element differed by 0.01 e in the median, and by about 0.3 e at most, in perchlorates, where our DFT code's match a calculation with all the electrons."}, "notes": ["Sites are numbered by element in the order of the structure's list, and are given only where an element's atoms differ by 0.05 e or more.", "A Bader charge is not an oxidation state: in a salt it's usually smaller, and in an alloy it also counts how the atoms share the space.", "Our own script averages the atoms' charges, and gives any maximum of the density on a bond between two like atoms of a non-metal or metalloid to those atoms.", "The values leave out spin–orbit coupling.", "The remaining notes are on the crystal's structure and ground state.", "The gap in r²SCAN is typically 20 to 30% too narrow, by our tests."], "structure": {"cell": {"a": 10.734, "b": 10.036, "c": 6.149, "beta": 106.6}, "sites": [["Y", "4e", 0, 0.0883, 0.25], ["Ac", "4e", 0, 0.6897, 0.25], ["W", "8f", 0.2128, 0.4098, 0.2759], ["N", "8f", 0.1088, 0.0986, 0.638], ["N", "8f", 0.1415, 0.2516, 0.1792], ["N", "8f", 0.1477, 0.4807, 0.5141]], "relaxed_in": "r²SCAN", "starting_structure": "a calculated one from the Alexandria database"}, "values": {"mean_charges_e": {"Y": 2.15, "Ac": 2.2, "W": 2.46, "N": -1.54}, "charges_of_unlike_sites_e": {"N1": -1.63, "N2": -1.46, "N3": -1.54}, "mean_basin_volumes_Å3": {"Y": 12.9, "Ac": 22.3, "W": 12.3, "N": 16.5}}, "ground_state": {"method": "r²SCAN", "program": "our DFT code", "energy_above_hull_meV_per_atom": 0, "magnetic_order": "none"}, "run_times": {"this_property": ["Our DFT code, r²SCAN single point with Bader charges (20 atoms, 120 k-points): 31 s on 16 vCPUs (Intel Xeon)."]}}